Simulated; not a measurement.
{"formula": "Sr2NiZn3Ge4", "space_group": "P-4m2", "property": "orbital make-up of the electronic states", "method": {"name": "r²SCAN, with Löwdin's projections of the states", "program": "our DFT code", "known_error": "In our tests on 61 crystals, our DFT code and VASP agreed within 0.05 eV on a centre and 1 point on a share nine times in ten, but another choice of orbitals often changes a share by 10 to 60% of itself, and typically moves a centre by 0.1 eV, or by 0.3 for an early metal's d and 0.7 for a metal's p."}, "notes": ["Our DFT code projects the states on free atoms' orbitals, made orthogonal by Löwdin's method, and our own script averages over energy, so counts and shares are approximate.", "A shell's centre is the mean energy of the middle 80% of its filled states, over all its element's atoms, and its marks are the means around their 10% and 90% points. Its count includes its share of the bonds, so a formally empty shell has one too.", "In our tests against measurement (in arXiv:1505.05245 and arXiv:2007.11150), r²SCAN put the d states of Zn and Cd 1.6 to 3.2 eV too high.", "Energies are from the Fermi level, and states are counted down to −12 eV, or −17 for Zn 3d, Ge 4s and Ge 4p. A shell may have gaps between its marks, so its centre is a mean and needn't be a level. Weight in a distant band can pull a mark far out, and the centre too.", "Densities of states are of both spins, and are converged to about 5%, except beside narrow peaks and in dips. Those at the Fermi level are averaged over about 0.1 eV, so beside a steep edge they take in its tail.", "The rest of the states lies in shells that aren't named, such as most elements' outer s, or in no orbital, as between the atoms. Most metals' empty p shells aren't projected on, so their neighbours' counts and shares take in part of that weight.", "The empty d shell of Sr is projected on for the shares, and not for the counts.", "The d shell of Sr is wide enough to take in part of the neighbours' states, so its weight at the Fermi level can be too high."], "structure": {"cell": {"a": 4.324, "c": 10.405}, "sites": [["Sr", "2g", 0, 0.5, 0.2431], ["Ni", "1a", 0, 0, 0], ["Zn", "1b", 0.5, 0.5, 0], ["Zn", "2g", 0, 0.5, 0.6375], ["Ge", "1c", 0.5, 0.5, 0.5], ["Ge", "1d", 0, 0, 0.5], ["Ge", "2g", 0, 0.5, 0.8798]], "relaxed_in": "r²SCAN", "starting_structure": "a calculated one from the Alexandria database"}, "values": {"filled_shells": {"Ni 3d": {"electrons_per_atom": 9.0, "centre_eV": -1.54, "lower_mark_eV": -2.6, "upper_mark_eV": -0.6}, "Zn 3d": {"electrons_per_atom": 9.9, "centre_eV": -7.71, "lower_mark_eV": -8.0, "upper_mark_eV": -7.3}, "Ge 4s": {"electrons_per_atom": 1.7, "centre_eV": -8.54, "lower_mark_eV": -10.7, "upper_mark_eV": -3.4}, "Ge 4p": {"electrons_per_atom": 3.6, "centre_eV": -2.88, "lower_mark_eV": -6.6, "upper_mark_eV": -0.7}}, "states_at_the_fermi_level_per_eV_per_atom": 0.4, "mean_states_per_eV_per_atom_in_ranges_from_the_fermi_level": {"−1.5 to 0 eV": 0.63, "−0.3 to 0 eV": 0.45, "0 to 0.3 eV": 0.33, "0 to 1.5 eV": 0.24}, "shares_at_the_fermi_level_percent": {"Ge 4p": 45, "Ni 3d": 22, "Sr 4d": 17, "Ge 4s": 5, "Zn 3d": 1, "the rest": 9}, "states_at_the_fermi_level_per_eV_per_atom_of_its_element": {"Sr 4d": 0.33, "Ni 3d": 0.89, "Zn 3d": 0.017, "Ge 4s": 0.053, "Ge 4p": 0.45}}, "ground_state": {"method": "r²SCAN", "program": "our DFT code", "energy_above_hull_meV_per_atom": 57, "magnetic_order": "none"}, "notes_on_the_results": {"notes": ["Within 1.5 eV of the Fermi level the density of states, per eV and atom and averaged over about 0.1 eV, is highest (0.97) at −1.35 eV. It stays above half of that from −2.63 to −0.33 eV, which reaches beyond those 1.5 eV. Within 1.5 eV of the Fermi level it is lowest (0.15) at +1.20 eV."]}, "run_times": {"this_property": ["Our DFT code, r²SCAN single point with density of states, 2 runs (10 atoms, 256 k-points, 1,575-point k-mesh for the density of states): 31 to 32 s each on 16 vCPUs (AMD EPYC).", "Of these, the runs added for the analysis of the shells (methods run: r²SCAN) used 8.5 vCPU-minutes.", "Of these, the runs added for the analysis of the Fermi level (methods run: r²SCAN) used 8.3 vCPU-minutes.", "A calculation may also rest on runs that weren't added for it."]}}